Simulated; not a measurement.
{"material": "CsHgBr3", "space_group": "Pm-3m (221)", "method": "Plane-wave PAW DFT in our DFT code, on a perfect, fully ordered crystal, which may really be disordered, or stable only at another pressure or temperature. The main method, r²SCAN, relaxed it at 0 K within its space group, and searched its primitive cell for a lower electronic or magnetic state. Its Fermi surface is in r²SCAN, PBEsol, LAK (the meta-GGA of Lebeda, Aschebrock and Kümmel), HSE06 and r²SCAN with spin–orbit coupling, all from that structure and any moments, with no further search. Spin–orbit coupling is left out unless it's named. The interpolated bands were cut into sheets at a row of energies, for a thermal mean at 295 K, and Chambers's formula was summed over the electrons' semiclassical orbits on them, without magnetic breakdown. Except in any section on phonons, the scattering isn't calculated. Every state is assumed to have either the same mean free path λ or the same relaxation time, whose size then cancels from the weak-field Hall coefficient.", "definitions": "The Hall tensor R is that of E = (R B) × J, and is negative for electrons. Its mean is a third of its trace. The Hall density is 1/|eR|, from that mean, and counts the carriers only for a single round pocket. ρλ is the resistivity times an equal path, and its mean is that of the mean conductivity. The Hall mobility is the size of the mean R over the mean resistivity, so in an anisotropic metal it mixes directions. It's left out where the anisotropy is extreme, or puts it above the mobility for every choice of axes. The ballistic conductance is per area of the named plane. x lies along a, y in the plane of a and b, and z at right angles to both.", "tests": "Our tests, as shares of a Hall tensor's largest component (or of 0.5e-10 m³/C, if that is more), for assumed scattering: in the main method, finer meshes and sheets moved about 4,000 metals' tensors at 0 K by a median 0.3%, about one in 100 by over 10%, and the worst by 56%. Our own sum over the triangles stands in for the orbits where the usual sheets failed, where ρλ differs over tenfold between directions, or where the tensors at 0 and 295 K lie very far apart. In PBEsol, VASP with BoltzTraP2 repeated 131 cells of up to 8 atoms within a median 2.5% for equal paths and 5% for equal times, though a tenth were over about 20% off, and the worst 73%. The finer settings moved the mean transverse magnetoresistance at 100 T nm by a median 0.3% of itself and up to 20%, where it's over 0.001%. HSE06's k-mesh is twice as coarse as the others', and neither it nor the phonons' meshes were tested.", "lab_check": "Our Hall coefficients missed their lab check, which was fixed beforehand for equal paths. In 15 nonmagnetic compounds at room temperature, two of them silicides and none an aluminide, the main method's differed from the measured ones by a median 59%, with one sign wrong, and 5 of 14 elements' signs were wrong too. For equal times the compounds' differed by 57%, with no sign wrong. With the phonons' own scattering they differed by 39%, with no sign wrong, in the 14 that gave a value. Most of the measurements are of films or were read off figures, and three doubtful ones were left out. Other studies of three of our worst misses, which we looked for only afterwards, differ from those used by up to tenfold and lie nearer to ours, so these figures may overstate our errors up to twofold.", "doubts": ["Dispersion may matter to its structure, and was left out, so any weakly bound layers or chains may lie too far apart.", "Some of these results are doubtful; see the notes after them."], "with_the_phonons'_scattering": "Its phonons weren't calculated, so its stability is unchecked too.", "Hall_coefficient_at_295_K_for_assumed_scattering_1e-10_m3_C": {"r²SCAN": {"equal_mean_free_paths": 73.0, "equal_relaxation_times": -146.0}, "PBEsol": {"equal_mean_free_paths": 38.1, "equal_relaxation_times": -61.3}, "LAK": {"equal_mean_free_paths": 113.0, "equal_relaxation_times": -320.0}, "HSE06": {"equal_mean_free_paths": 150.0, "equal_relaxation_times": -503.0}, "r²SCAN with spin–orbit coupling": {"equal_mean_free_paths": 66.9, "equal_relaxation_times": -133.0}}, "its_mean_for_equal_paths": {"sign": "All 5 methods with a value have it positive, though they share that assumption.", "range_across_methods_1e-10_m3_C": 112.0, "as_percent_of_their_mean_size": 130.0, "equal_times_give_the_opposite_sign_in": ["r²SCAN", "PBEsol", "LAK", "HSE06", "r²SCAN with spin–orbit coupling"]}, "by_band_in_r²SCAN_for_equal_paths": {"about": "The bands near the Fermi level, upwards in energy, but for those with next to no part. Two that a screw axis sticks together on a face of the zone count as one.", "bands": [{"percent_of_the_conductivity": 2.6, "part_of_the_mean_Hall_coefficient_1e-10_m3_C": 9.2}, {"percent_of_the_conductivity": 61.3, "part_of_the_mean_Hall_coefficient_1e-10_m3_C": 106.0}, {"percent_of_the_conductivity": 36.1, "part_of_the_mean_Hall_coefficient_1e-10_m3_C": -42.1}]}, "magnetoresistance": {"about": "The rise of the resistivity in a field, in % and to no finer than 0.001, for equal paths. It depends only on the field times the path. A mean is over fields and currents along x, y and z. These values have no lab check.", "transverse_mean": {"r²SCAN": {"100 T nm": 3.1, "1000 T nm": 81.0}, "PBEsol": {"100 T nm": 2.2, "1000 T nm": 70.0}, "LAK": {"100 T nm": 3.8, "1000 T nm": 91.0}, "HSE06": {"100 T nm": 4.3, "1000 T nm": 100.0}, "r²SCAN with spin–orbit coupling": {"100 T nm": 2.9, "1000 T nm": 81.0}}, "longitudinal_mean": {"r²SCAN": {"100 T nm": 0.2, "1000 T nm": 0.84}, "PBEsol": {"100 T nm": 0.19, "1000 T nm": 0.9}, "LAK": {"100 T nm": 0.2, "1000 T nm": 0.8}, "HSE06": {"100 T nm": 0.19, "1000 T nm": 0.7}, "r²SCAN with spin–orbit coupling": {"100 T nm": 0.16, "1000 T nm": 0.86}}}, "Fermi_surface": {"r²SCAN": {"rho_lambda_1e-16_ohm_m2": 137.0, "mean_speed_1e5_m_s": 5.0, "ballistic_conductance_1e15_S_m2": {"(001)": 0.0491, "(110)": 0.0556, "(111)": 0.0564}}, "PBEsol": {"rho_lambda_1e-16_ohm_m2": 85.9, "mean_speed_1e5_m_s": 5.2, "ballistic_conductance_1e15_S_m2": {"(001)": 0.0774, "(110)": 0.0888, "(111)": 0.0907}}, "LAK": {"rho_lambda_1e-16_ohm_m2": 230.0, "mean_speed_1e5_m_s": 4.77, "ballistic_conductance_1e15_S_m2": {"(001)": 0.0296, "(110)": 0.0331, "(111)": 0.0335}}, "HSE06": {"rho_lambda_1e-16_ohm_m2": 312.0, "mean_speed_1e5_m_s": 5.08, "ballistic_conductance_1e15_S_m2": {"(001)": 0.0219, "(110)": 0.0244, "(111)": 0.0247}}, "r²SCAN with spin–orbit coupling": {"rho_lambda_1e-16_ohm_m2": 131.0, "mean_speed_1e5_m_s": 4.97, "ballistic_conductance_1e15_S_m2": {"(001)": 0.052, "(110)": 0.0581, "(111)": 0.059}}}, "at_0_K": {"Hall_coefficient_1e-10_m3_C": {"r²SCAN": {"equal_mean_free_paths": 93.2, "equal_relaxation_times": -147.0}, "PBEsol": {"equal_mean_free_paths": 39.6, "equal_relaxation_times": -59.7}, "LAK": {"equal_mean_free_paths": 219.0, "equal_relaxation_times": -339.0}, "HSE06": {"equal_mean_free_paths": 369.0, "equal_relaxation_times": -550.0}, "r²SCAN with spin–orbit coupling": {"equal_mean_free_paths": 85.4, "equal_relaxation_times": -133.0}}, "largest_change_of_a_component_with_finer_meshes_and_sheets_in_r²SCAN": {"equal_mean_free_paths": {"1e-10_m3_C": 0.02, "percent_of_the_largest_component": 0.0}, "equal_relaxation_times": {"1e-10_m3_C": 0.19, "percent_of_the_largest_component": 0.1}}}, "copper_calculated_likewise": {"Hall_coefficient_at_295_K_1e-10_m3_C": {"with_the_phonons'_scattering": {"r²SCAN": -0.399, "PBEsol": -0.389, "RPBE": -0.477}, "equal_mean_free_paths": {"r²SCAN": -0.357, "PBEsol": -0.358, "LAK": -0.35, "HSE06": -0.375}, "equal_relaxation_times": {"r²SCAN": -0.452, "PBEsol": -0.453, "LAK": -0.444, "HSE06": -0.472}}, "transverse_magnetoresistance_at_100_T_nm_percent": {"r²SCAN": 0.027, "PBEsol": 0.027, "LAK": 0.027, "HSE06": 0.028}}, "structure_in_r²SCAN": {"conventional_cell": {"lengths_A": [5.6006, 5.6006, 5.6006], "angles_deg": [90.0, 90.0, 90.0]}, "primitive_vectors_A": [[5.6006, 0.0, 0.0], [0.0, 5.6006, 0.0], [0.0, 0.0, 5.6006]], "fractional_sites": [["Cs", 0.0, 0.0, 0.0], ["Hg", 0.5, 0.5, 0.5], ["Br", 0.0, 0.5, 0.5], ["Br", 0.5, 0.0, 0.5], ["Br", 0.5, 0.5, 0.0]]}, "notes_on_the_results": {"doubts": ["In LAK and HSE06 its Fermi surface is small, so a slight shift of its bands or slight doping could change these values greatly.", "The mean Hall coefficient's sign depends on the scattering: r²SCAN's for equal paths is the opposite of that for equal times, and so may be wrong."]}, "run_times": ["r²SCAN relaxation of the crystal, with a search for lower electronic states, in our DFT code (5 atoms): 18 s on 32 vCPUs (AMD EPYC).", "r²SCAN Fermi sheets at 295 K, with their orbits in a magnetic field, in our DFT code (5 atoms): 40 s on 16 vCPUs (AMD EPYC).", "r²SCAN Fermi sheets at 0 K, with their orbits in a magnetic field, in our DFT code, 2 runs (5 atoms): 7 to 14 s each on 16 vCPUs (AMD EPYC, Intel Xeon).", "PBEsol Fermi sheets at 295 K, with their orbits in a magnetic field, in our DFT code (5 atoms): 51 s on 16 vCPUs (Intel Xeon).", "PBEsol Fermi sheets at 0 K, with their orbits in a magnetic field, in our DFT code (5 atoms): 25 s on 16 vCPUs (Intel Xeon).", "LAK Fermi sheets at 295 K, with their orbits in a magnetic field, in our DFT code (5 atoms): 152 s on 16 vCPUs (Intel Xeon).", "LAK Fermi sheets at 0 K, with their orbits in a magnetic field, in our DFT code (5 atoms): 14 s on 16 vCPUs (Intel Xeon).", "HSE06 Fermi sheets at 295 K, with their orbits in a magnetic field, in our DFT code (5 atoms): 28 s on 16 vCPUs (Intel Xeon).", "HSE06 Fermi sheets at 0 K, with their orbits in a magnetic field, in our DFT code (5 atoms): 18 s on 16 vCPUs (Intel Xeon).", "r²SCAN with spin–orbit coupling Fermi sheets at 295 K, with their orbits in a magnetic field, in our DFT code (5 atoms): 27 s on 16 vCPUs (AMD EPYC).", "r²SCAN with spin–orbit coupling Fermi sheets at 0 K, with their orbits in a magnetic field, in our DFT code (5 atoms): 17 s on 16 vCPUs (AMD EPYC)."]}